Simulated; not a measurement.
{"formula": "La3Al2O7", "space_group": "I4/mmm", "property": "orbital make-up of the electronic states", "method": {"name": "r²SCAN, with Löwdin's projections of the states", "program": "our DFT code", "known_error": "In our tests on 61 crystals, our DFT code and VASP agreed within 0.05 eV on a centre and 1 point on a share nine times in ten, but another choice of orbitals often changes a share by 10 to 60% of itself, and typically moves a centre by 0.1 eV, or by 0.3 for an early metal's d and 0.7 for a metal's p."}, "notes": ["Our DFT code projects the states on free atoms' orbitals, made orthogonal by Löwdin's method, and our own script averages over energy, so counts and shares are approximate.", "A shell's centre is the mean energy of the middle 80% of its filled states, over all its element's atoms, and its marks are the means around their 10% and 90% points. Its count includes its share of the bonds, so a formally empty shell has one too.", "What a shell has below the lowest energy that is counted, as in the 2s bands of N, O and F, is left out, so its count can be short.", "Energies are from the Fermi level, and states are counted down to −12 eV. A shell may have gaps between its marks, so its centre is a mean and needn't be a level. Weight in a distant band can pull a mark far out, and the centre too.", "Densities of states are of both spins, and are converged to about 5%, except beside narrow peaks and in dips. Those at the Fermi level are averaged over about 0.1 eV, so beside a steep edge they take in its tail.", "The rest of the states lies in shells that aren't named, such as most elements' outer s, or in no orbital, as between the atoms. Most metals' empty p shells aren't projected on, so their neighbours' counts and shares take in part of that weight.", "The d shell of La is wide enough to take in part of the neighbours' states, so its weight in the filled states and at the Fermi level can be too high.", "The f shell of La is empty in the free atom, so its count is mixed in from other states, and its weight in the filled states and at the Fermi level depends much on the projection."], "values": {"filled_shells": {"La 5d": {"electrons_per_atom": 1.3, "centre_eV": -6.03, "lower_mark_eV": -8.4, "upper_mark_eV": -0.9}, "La 4f": {"electrons_per_atom": 0.3, "centre_eV": -4.37, "lower_mark_eV": -7.6, "upper_mark_eV": -0.2}, "Al 3p": {"electrons_per_atom": 0.6, "centre_eV": -8.14, "lower_mark_eV": -9.7, "upper_mark_eV": -6.3}, "O 2p": {"electrons_per_atom": 5.0, "centre_eV": -6.4, "lower_mark_eV": -8.8, "upper_mark_eV": -4.8}}, "states_at_the_fermi_level_per_eV_per_atom": 0.19, "mean_states_per_eV_per_atom_in_ranges_from_the_fermi_level": {"−1.5 to 0 eV": 0.055, "−0.3 to 0 eV": 0.095, "0 to 0.3 eV": 0.26, "0 to 1.5 eV": 1.37}, "shares_at_the_fermi_level_percent": {"La 5d": 57, "La 4f": 28, "O 2p": 10, "the rest": 4}, "states_at_the_fermi_level_per_eV_per_atom_of_its_element": {"La 5d": 0.44, "La 4f": 0.22, "Al 3p": 0.002, "O 2p": 0.032}}, "structure": {"cell": {"a": 3.778, "c": 20.148}, "sites": [["La", "2a", 0, 0, 0], ["La", "4e", 0, 0, 0.1865], ["Al", "4e", 0, 0, 0.4053], ["O", "2b", 0, 0, 0.5], ["O", "4e", 0, 0, 0.3077], ["O", "8g", 0, 0.5, 0.0941]], "relaxed_in": "r²SCAN", "starting_structure": "a calculated one from the Alexandria database"}, "ground_state": {"method": "r²SCAN", "program": "our DFT code", "energy_above_hull_meV_per_atom": 63, "magnetic_order": "none"}, "notes_on_the_results": {"notes": ["Within 1.5 eV of the Fermi level the density of states, per eV and atom and averaged over about 0.1 eV, is highest (2.93) at +1.40 eV. Within 1.5 eV of the Fermi level it is lowest (0.023) at the lower end of that range."]}, "run_times": {"this_property": ["Our DFT code, r²SCAN single point with density of states (12 atoms, 10×10×10 k-mesh, 18×18×18 k-mesh for the density of states): 27 s on 16 vCPUs (AMD EPYC)."]}}